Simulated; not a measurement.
{"molecule": "Zr(OMe)4(SMe2)", "what": "How (dimethyl sulfide)tetramethoxozirconium ionises, takes up an electron and breaks into ions, in the gas", "formula": "C6H18O4SZr", "ligands": {"OMe": "methoxo", "SMe2": "dimethyl sulfide"}, "about": "Each species is calculated as one molecule in vacuum, in its lowest form found. Molecules are chosen to fill series, and some have never been made.", "series": ["The ions of M(OMe)4(SMe2), in the gas", "The ions of Zr(SMe2)X4, in the gas", "The ions of Zr(OMe)4L (L neutral), in the gas", "Ions by the loss of OMe from M(OMe)4(SMe2), in the gas", "Ions by the loss of X from Zr(SMe2)X4, in the gas", "Ions by the loss of OMe from Zr(OMe)4L (L neutral), in the gas", "Ions by the loss of SMe2 from M(OMe)4(SMe2), in the gas", "Ions by the loss of SMe2 from Zr(SMe2)X4, in the gas", "Ions by the loss of L from Zr(OMe)4L (L neutral), in the gas"], "method": {"program": "PySCF 2.15.1, with density fitting. Our own code converges most of its orbitals, by direct minimisation, moves the atoms, and does some of its sums in a faster order.", "structures": "Relaxed in ωB97X-D3(BJ) and def2-TZVP (def2-SVP on C and H past 12 atoms), with core potentials beyond Kr, and with diffuse s and p functions for an anion. Differences of its forces gave the harmonic vibrations. Hirshfeld's charges and spins rest on spherical, spin-restricted Hartree–Fock atoms in their ground configurations, with fractional fillings.", "search": "A neutral's shapes, conformers and spins were searched with the learned potential OrbMol-v2, and then with DFT. Each ion was relaxed in its likely spins, first in def2-SVP, from the neutral's structure, from forms that the potential proposed and, with up to 8 atoms, from stretched and bent ones. It's the lowest form that any start reached, even if its bonds changed. Other isomers weren't searched for, and may lie lower. For Zr(OMe)4(SMe2)⁻ and Zr(OMe)3(SMe2)⁻, a low form with other bonds that the search had passed over was then tried in ωB97M-V. DFT then also relaxed Zr(OMe)4(SMe2)⁻ and Zr(OMe)3(SMe2)⁻ from the potential's forms with an S–C bond of the dimethyl sulfide broken. No neutral had such a start, so an affinity to one of those forms includes the energy of its change of bonds. Whatever its spin, such a further form is given only if, with the shared terms, it's over 0.05 eV below the first in ωB97M-V, and below it in another functional too.", "energies": "Differences of single points on those structures, with all electrons and scalar relativity (X2C), in x2c-TZVPPall with diffuse s, p and d functions (on H, x2c-TZVPall with a diffuse s). Each electronic state is the lowest found in ωB97X-D3(BJ), and the other methods start from it. Open shells are unrestricted, and so is a singlet where that was found to lower it. The main method is ωB97M-V, whose VV10 term is added after convergence, and B2GP-PLYP is a double hybrid. Each species has the spin that is lowest in ωB97M-V, unless all three other functionals put another lower. PBE0, and r²SCAN more so, tend to spread a hole or an extra electron too widely, which makes such ions too stable. An anion counts only if it holds its electron, in ωB97M-V and at its own structure, since the energy of one that doesn't depends on the basis.", "shared_terms": "Every method's value includes the same spin–orbit shift, from two-component X2C with Boettger's screening, in a split-valence basis, with 30% exact and 70% non-collinear Slater exchange, whose spin part is scaled where a transition metal's spin would otherwise change. In tests that scaling itself lowered a state by up to 0.14 eV (2% of an ionisation energy), and which states had it isn't recorded. The shift can also miss much of a degenerate level's lowering, which matters most in small radicals of heavy metals. Adiabatic values and thresholds are for 0 K, with the same unscaled zero-point energies. Vertical ones have none. An affinity is positive where the anion lies below the neutral.", "neutrals_whose_search_was_refined_in_PBE0-D3(BJ)_in_dft": ["Zr(OMe)4(SMe2)", "OCH3", "Zr(OMe)4", "Me2S"]}, "checks_against_measurements": ["On 24 measured vertical ionisation energies of transition metals' compounds (d⁰ and d¹⁰ halides and oxides, metallocenes and two carbonyls), ωB97M-V is off by a mean of 0.22 eV (2.3%), which passes the limit of 5% that was set beforehand, as do its trends. It had no case like this one, so this counts as unchecked.", "On 23 measured adiabatic ionisation energies of transition metals' compounds (small oxides, carbonyls, Cp compounds and three monofluorides), ωB97M-V is off by a mean of 0.22 eV (2.9%), which passes the limit of 5% that was set beforehand, as do its trends. It had no case like this one, so this counts as unchecked.", "On 36 measured adiabatic electron affinities of transition metals' compounds (mostly oxides and carbonyls, with only two halides), ωB97M-V is off by a mean of 0.20 eV (9.8%), which passes the limit of 12% that was set beforehand, as do its trends. It had no case like this one, so this counts as unchecked.", "On 14 measured vertical detachment energies (two thirds of them of metal halides' closed-shell anions), ωB97M-V is off by a mean of 0.13 eV (2.7%), but that is too few to judge. It gave no value for 1 more. Its mean signed error is -2.0%, and its largest is 0.22 eV. Its differences between related molecules are 17% off, and 5 of the 5 that are clearly not zero have the right sign. The other methods' mean errors are PBE0-D3(BJ) 11.1% on 14, r²SCAN-D4 15.0% on 14, B2GP-PLYP-D3(BJ) 5.4% on 14, CCSD(T) 1.2% on 14.", "On 16 measured thresholds of dissociative ionisation (of halomethanes, three hydrides and three carbonyls), ωB97M-V is off by a mean of 0.25 eV (2.1%), which passes the limit of 3% that was set beforehand, as do its trends. It had no case like this one, so this counts as unchecked.", "Vertical affinities and the other thresholds have no check of their own."], "check_of_the_search": "120 of these molecules, of up to 25 atoms, were drawn at random and calculated again from other starts, with twice the search. Of 63 main-group ones, 59 kept their ionisation energies and adiabatic affinity within 0.05 eV (about 0.5% of an ionisation energy), and in 1 a value changed by over 0.2 eV or only one search found the ion. Of 57 with a transition metal, 54 kept their ionisation energies and adiabatic affinity within 0.05 eV (about 0.5% of an ionisation energy), and in none a value changed by over 0.2 eV or only one search found the ion.", "check_in_a_second_code": "Psi4 1.11 repeated ωB97M-V's single points for 56 small molecules drawn at random, from its own first guess and with no search for the electronic state. Of 99 adiabatic ionisation energies and affinities, 88 agree within 0.02 eV (about 0.2% of an ionisation energy, or 1% of an affinity), and 9 differ by over 0.1 eV. In 8 of those Psi4's total energies are the higher, as they would be if it stopped in a higher state. The median difference is 0.3 meV. ", "doubts": ["Some of these results are doubtful; see the notes after them."], "ionisation": {"vertical_ionisation_energy": {"eV": {"ωB97M-V": 8.86, "PBE0-D3(BJ)": 8.33, "r²SCAN-D4": 7.92, "B2GP-PLYP-D3(BJ)": 8.81}, "agreement": "They agree on its sign, and span 0.94 eV (11% of ωB97M-V's).", "of_which_eV": {"spin–orbit": 0.0}}, "adiabatic_ionisation_energy": {"the_ion_is": "rearranged", "eV": {"ωB97M-V": 7.87, "PBE0-D3(BJ)": 7.66, "r²SCAN-D4": 7.56, "B2GP-PLYP-D3(BJ)": 7.82}, "agreement": "They agree on its sign, and span 0.31 eV (4% of ωB97M-V's).", "of_which_eV": {"zero-point": 0.02, "spin–orbit": 0.0}}, "the_ion's_relaxation_from_the_neutral's_structure_in_ωB97M-V_eV": -1.01, "the_orbital_that_is_emptied_in_ωB97M-V": {"percent_on": {"S 3p": 51, "O 2p": 32, "H 1s": 11}, "rms_radius_Å": 2.3, "without_that_electron_it_is_a": "doublet"}, "notes": ["Zr(OMe)4(SMe2)⁺ has 1 stretched or broken Zr–S bond (3.83 Å). Without the long bond, its pieces are C4H12O4Zr (Hirshfeld charge +0.33) and C2H6S (Hirshfeld charge +0.68). They share the spin, and are closest at O and S (2.34 Å). DFT tends to favour such a sharing of the charge falsely.", "A spectrum is unlikely to show the adiabatic value, since that form is so unlike the neutral, and a barrier may lie between them."]}, "attachment": {"adiabatic_electron_affinity": {"the_ion_is": "loosely held pieces", "eV": {"ωB97M-V": 0.04, "PBE0-D3(BJ)": 0.01, "r²SCAN-D4": 0.27, "B2GP-PLYP-D3(BJ)": 0.03}, "agreement": "They leave its sign open, as one is within 0.05 eV of zero, and span 0.26 eV.", "of_which_eV": {"zero-point": 0.23, "spin–orbit": 0.0}}, "anion's_vertical_detachment_energy": {"the_ion_is": "loosely held pieces", "eV": {"ωB97M-V": 3.95, "PBE0-D3(BJ)": 3.78, "r²SCAN-D4": 3.62, "B2GP-PLYP-D3(BJ)": 3.86}, "agreement": "They agree on its sign, and span 0.33 eV (8% of ωB97M-V's).", "of_which_eV": {"spin–orbit": 0.0}}, "the_extra_electron's_orbital_in_the_relaxed_anion_in_ωB97M-V": {"percent_on": {"S 3p": 87, "H 1s": 5}, "rms_radius_Å": 1.6, "note": "One of the two states is a broken-symmetry singlet, which can make this orbital too local.", "without_that_electron_it_is_a": "singlet"}, "notes": ["At the neutral's structure, Zr(OMe)4(SMe2)⁻ isn't bound in these calculations, so no vertical affinity is given.", "Zr(OMe)4(SMe2)⁻ has 1 stretched or broken C–S bond (3.89 Å). Without the long bond, its pieces are C5H15O4SZr (Hirshfeld charge -1.03) and CH3 (Hirshfeld charge +0.03).", "A spectrum is unlikely to show the adiabatic value, since that form is so unlike the neutral, and a barrier may lie between them.", "In ωB97M-V a doublet form of Zr(OMe)4(SMe2)⁻ with its dimethyl sulfide whole, in loosely held pieces, lies 0.61 eV higher at 0 K, and gives an affinity of -0.57 eV. In ωB97M-V a doublet form of Zr(OMe)4(SMe2)⁻ with the neutral's bonds lies 0.71 eV higher at 0 K, and gives an affinity of -0.67 eV."]}, "breaking": {"a_threshold_is": "The least energy that an electron has to bring, for two parts at rest in their lowest forms. An ion can appear later than that, since no barrier or rate of breaking is calculated, and attachment happens only at the molecule's resonances, which aren't calculated either. A negative threshold means that the step gives out energy. To break a bond into neutrals or an ion pair, an electron usually has to excite the molecule first, which can take several eV more than the energy given. Only the breaks that are listed were calculated, and another, such as one within a ligand or the loss of H2 or HX, may need less.", "breaks": [{"parts": [{"species": "Zr(OMe)3(SMe2)", "name": "(dimethyl sulfide)trimethoxozirconium", "spins": {"Zr(OMe)3(SMe2)": "doublet", "Zr(OMe)3(SMe2)⁺": "singlet", "Zr(OMe)3(SMe2)⁻": "singlet"}, "in_ωB97M-V_eV": {"adiabatic ionisation energy": 4.34, "adiabatic electron affinity, to Zr(OMe)3(SMe2)⁻ (rearranged)": 3.11}, "notes": ["Zr(OMe)3(SMe2)⁻ has 1 stretched or broken C–S bond (4.21 Å) and 1 new Zr–C contact at a bonding distance (2.29 Å).", "In ωB97M-V a singlet form of Zr(OMe)3(SMe2)⁻ with its dimethyl sulfide whole, in loosely held pieces, lies 2.94 eV higher at 0 K, and gives an affinity of 0.17 eV. In the search's def2-SVP, the lowest form with the neutral's bonds is a singlet 3.6 eV above the lowest of all, and may not be a minimum."]}, {"species": "OCH3", "name": "methoxy radical", "spins": {"OCH3": "doublet", "OCH3⁺": "singlet", "OCH3⁻": "singlet"}, "in_ωB97M-V_eV": {"adiabatic ionisation energy, to OCH3⁺ (rearranged)": 7.17, "adiabatic electron affinity": 1.46}, "notes": ["OCH3⁺ has 1 stretched or broken C–H bond (1.89 Å) and 1 new O–H contact at a bonding distance (0.98 Å).", "In the search's def2-SVP, the lowest form with the neutral's bonds is a triplet 3.5 eV higher, which may not be a minimum."]}], "thresholds": [{"bond dissociation energy at 0 K": "Zr(OMe)4(SMe2) → Zr(OMe)3(SMe2) + OCH3", "eV": {"ωB97M-V": 4.81, "PBE0-D3(BJ)": 4.6, "r²SCAN-D4": 4.58, "B2GP-PLYP-D3(BJ)": 4.91}, "agreement": "They agree on its sign, and span 0.33 eV (7% of ωB97M-V's).", "of_which_eV": {"zero-point": -0.16, "spin–orbit": 0.0}}, {"dissociative ionisation": "e⁻ + Zr(OMe)4(SMe2) → Zr(OMe)3(SMe2)⁺ + OCH3 + 2 e⁻", "eV": {"ωB97M-V": 9.15, "PBE0-D3(BJ)": 8.92, "r²SCAN-D4": 8.94, "B2GP-PLYP-D3(BJ)": 9.12}, "agreement": "They agree on its sign, and span 0.23 eV (3% of ωB97M-V's).", "of_which_eV": {"zero-point": -0.1, "spin–orbit": 0.0}, "dissociation_energy_of_Zr(OMe)4(SMe2)⁺_into_these_in_ωB97M-V_eV": 1.28}, {"dissociative ionisation": "e⁻ + Zr(OMe)4(SMe2) → Zr(OMe)3(SMe2) + OCH3⁺ (rearranged) + 2 e⁻", "eV": {"ωB97M-V": 11.99, "PBE0-D3(BJ)": 11.97, "r²SCAN-D4": 12.02, "B2GP-PLYP-D3(BJ)": 12.09}, "agreement": "They agree on its sign, and span 0.12 eV (1% of ωB97M-V's).", "of_which_eV": {"zero-point": -0.05, "spin–orbit": 0.0}, "dissociation_energy_of_Zr(OMe)4(SMe2)⁺_into_these_in_ωB97M-V_eV": 4.11}, {"dissociative attachment": "e⁻ + Zr(OMe)4(SMe2) → Zr(OMe)3(SMe2)⁻ (rearranged) + OCH3", "eV": {"ωB97M-V": 1.7, "PBE0-D3(BJ)": 1.66, "r²SCAN-D4": 1.52, "B2GP-PLYP-D3(BJ)": 1.8}, "agreement": "They agree on its sign, and span 0.28 eV (16% of ωB97M-V's).", "of_which_eV": {"zero-point": -0.29, "spin–orbit": 0.0}, "dissociation_energy_of_Zr(OMe)4(SMe2)⁻_into_these_in_ωB97M-V_eV": 1.74}, {"dissociative attachment": "e⁻ + Zr(OMe)4(SMe2) → Zr(OMe)3(SMe2) + OCH3⁻", "eV": {"ωB97M-V": 3.35, "PBE0-D3(BJ)": 3.23, "r²SCAN-D4": 3.19, "B2GP-PLYP-D3(BJ)": 3.41}, "agreement": "They agree on its sign, and span 0.22 eV (7% of ωB97M-V's).", "of_which_eV": {"zero-point": -0.19, "spin–orbit": 0.0}, "dissociation_energy_of_Zr(OMe)4(SMe2)⁻_into_these_in_ωB97M-V_eV": 3.39}, {"ion pair": "e⁻ + Zr(OMe)4(SMe2) → Zr(OMe)3(SMe2)⁺ + OCH3⁻ + e⁻", "eV": {"ωB97M-V": 7.69, "PBE0-D3(BJ)": 7.55, "r²SCAN-D4": 7.55, "B2GP-PLYP-D3(BJ)": 7.62}, "agreement": "They agree on its sign, and span 0.14 eV (2% of ωB97M-V's).", "of_which_eV": {"zero-point": -0.13, "spin–orbit": 0.0}}]}, {"parts": [{"species": "Zr(OMe)4", "name": "tetramethoxozirconium", "spins": {"Zr(OMe)4": "singlet", "Zr(OMe)4⁺": "doublet", "Zr(OMe)4⁻": "doublet"}, "in_ωB97M-V_eV": {"adiabatic ionisation energy": 9.0, "adiabatic electron affinity": -0.54}}, {"species": "Me2S", "name": "dimethyl sulfide", "spins": {"Me2S": "singlet", "Me2S⁺": "doublet"}, "in_ωB97M-V_eV": {"adiabatic ionisation energy": 8.57}, "notes": ["No form of Me2S⁻ was found that holds its electron and lies less than 1 eV above Me2S, in ωB97X-D3(BJ) and without zero-point energy."]}], "thresholds": [{"bond dissociation energy at 0 K": "Zr(OMe)4(SMe2) → Zr(OMe)4 + Me2S", "eV": {"ωB97M-V": 0.38, "PBE0-D3(BJ)": 0.38, "r²SCAN-D4": 0.41, "B2GP-PLYP-D3(BJ)": 0.45}, "agreement": "They agree on its sign, and span 0.07 eV (18% of ωB97M-V's).", "of_which_eV": {"zero-point": -0.05, "spin–orbit": 0.0}}, {"dissociative ionisation": "e⁻ + Zr(OMe)4(SMe2) → Zr(OMe)4⁺ + Me2S + 2 e⁻", "eV": {"ωB97M-V": 9.38, "PBE0-D3(BJ)": 9.21, "r²SCAN-D4": 9.07, "B2GP-PLYP-D3(BJ)": 9.49}, "agreement": "They agree on its sign, and span 0.42 eV (4% of ωB97M-V's).", "of_which_eV": {"zero-point": -0.1, "spin–orbit": 0.0}, "dissociation_energy_of_Zr(OMe)4(SMe2)⁺_into_these_in_ωB97M-V_eV": 1.51}, {"dissociative ionisation": "e⁻ + Zr(OMe)4(SMe2) → Zr(OMe)4 + Me2S⁺ + 2 e⁻", "eV": {"ωB97M-V": 8.95, "PBE0-D3(BJ)": 8.82, "r²SCAN-D4": 8.79, "B2GP-PLYP-D3(BJ)": 8.97}, "agreement": "They agree on its sign, and span 0.18 eV (2% of ωB97M-V's).", "of_which_eV": {"zero-point": -0.1, "spin–orbit": 0.0}, "dissociation_energy_of_Zr(OMe)4(SMe2)⁺_into_these_in_ωB97M-V_eV": 1.08}, {"dissociative attachment": "e⁻ + Zr(OMe)4(SMe2) → Zr(OMe)4⁻ + Me2S", "eV": {"ωB97M-V": 0.92, "PBE0-D3(BJ)": 0.88, "r²SCAN-D4": 0.76, "B2GP-PLYP-D3(BJ)": 1.07}, "agreement": "They agree on its sign, and span 0.31 eV (34% of ωB97M-V's).", "of_which_eV": {"zero-point": -0.13, "spin–orbit": 0.0}, "dissociation_energy_of_Zr(OMe)4(SMe2)⁻_into_these_in_ωB97M-V_eV": 0.96}, {"ion pair": "e⁻ + Zr(OMe)4(SMe2) → Zr(OMe)4⁻ + Me2S⁺ + e⁻", "eV": {"ωB97M-V": 9.49, "PBE0-D3(BJ)": 9.32, "r²SCAN-D4": 9.14, "B2GP-PLYP-D3(BJ)": 9.59}, "agreement": "They agree on its sign, and span 0.45 eV (5% of ωB97M-V's).", "of_which_eV": {"zero-point": -0.17, "spin–orbit": 0.0}}]}], "notes": ["In ωB97M-V the lowest dissociative ionisation here is e⁻ + Zr(OMe)4(SMe2) → Zr(OMe)4 + Me2S⁺ + 2 e⁻, at 8.95 eV. It's the lowest in the other methods too.", "In ωB97M-V the lowest dissociative attachment here is e⁻ + Zr(OMe)4(SMe2) → Zr(OMe)4⁻ + Me2S, at 0.92 eV. It's the lowest in the other methods too."]}, "structures": [{"species": "Zr(OMe)4(SMe2)", "spin": "singlet", "in_ωB97X-D3(BJ)": {"parts": [{"part": "Zr", "count": 1, "Hirshfeld_charge_e": 0.74}, {"part": "OMe", "count": 2, "distances_Å": {"Zr–O": 1.952}, "Hirshfeld_charge_e": -0.24}, {"part": "OMe", "count": 1, "distances_Å": {"Zr–O": 1.935}, "Hirshfeld_charge_e": -0.23}, {"part": "OMe", "count": 1, "distances_Å": {"Zr–O": 1.985}, "Hirshfeld_charge_e": -0.25}, {"part": "SMe2", "count": 1, "distances_Å": {"Zr–S": 2.839}, "Hirshfeld_charge_e": 0.21}], "angles_degrees": {"O–Zr–O": [98, 103, 115, 118], "O–Zr–S": [78, 79, 177]}, "zero_point_energy_eV": 6.65, "atoms_Å": "Zr 0.000 0.000 0.000; C -0.673 0.866 3.118; O -0.211 0.365 1.905; H 0.122 1.425 3.644; H -1.527 1.555 2.973; H -1.003 0.047 3.785; C 3.154 -1.029 -0.126; O 1.808 -0.678 -0.120; H 3.734 -0.360 -0.789; H 3.585 -0.963 0.890; H 3.290 -2.065 -0.486; C -0.582 -2.889 -1.090; O -0.958 -1.609 -0.658; H -1.040 -3.668 -0.453; H 0.515 -3.026 -1.060; H -0.918 -3.065 -2.129; C -0.312 2.696 -1.886; O 0.016 1.514 -1.232; H -0.516 2.513 -2.958; H 0.515 3.427 -1.823; H -1.211 3.168 -1.443; C -3.267 0.441 -1.540; S -2.708 0.844 0.116; C -3.453 -0.501 1.039; H -2.817 1.174 -2.222; H -4.363 0.509 -1.604; H -2.918 -0.566 -1.805; H -3.093 -1.458 0.638; H -4.549 -0.440 0.993; H -3.127 -0.398 2.083"}}, {"species": "Zr(OMe)4(SMe2)⁺", "spin": "doublet", "⟨S²⟩_in_ωB97M-V": 0.75, "starts_relaxed": {"by the learned potential": 39, "by DFT": 3}, "in_ωB97X-D3(BJ)": {"parts": [{"part": "Zr", "count": 1, "Hirshfeld_charge_e": 0.87, "Hirshfeld_spin": 0.01}, {"part": "OMe", "count": 2, "distances_Å": {"Zr–O": 1.906}, "Hirshfeld_charge_e": -0.16, "Hirshfeld_spin": 0.0}, {"part": "OMe", "count": 1, "distances_Å": {"Zr–O": 1.93}, "Hirshfeld_charge_e": -0.16, "Hirshfeld_spin": 0.01}, {"part": "OMe", "count": 1, "distances_Å": {"Zr–O": 2.048}, "Hirshfeld_charge_e": -0.09, "Hirshfeld_spin": 0.24}, {"part": "SMe2", "count": 1, "distances_Å": {"Zr–S": 3.83}, "Hirshfeld_charge_e": 0.68, "Hirshfeld_spin": 0.74}], "angles_degrees": {"O–Zr–O": [103, 108, 110, 113, 115], "O–Zr–S": [31, 78, 99, 137]}, "zero_point_energy_eV": 6.67, "atoms_Å": "Zr 0.000 0.000 0.000; C -0.453 0.296 3.260; O -0.383 0.228 1.854; H 0.558 0.256 3.696; H -0.932 1.239 3.568; H -1.042 -0.549 3.652; C 3.265 -0.006 -0.491; O 1.859 0.067 -0.378; H 3.625 0.789 -1.163; H 3.732 0.123 0.498; H 3.560 -0.983 -0.904; C -1.164 -2.923 -0.965; O -0.902 -1.565 -0.680; H -1.357 -3.482 -0.036; H -0.308 -3.380 -1.486; H -2.052 -3.007 -1.614; C -0.441 2.819 -1.359; O -0.921 1.522 -1.015; H -0.682 3.047 -2.410; H 0.655 2.852 -1.243; H -0.890 3.586 -0.708; C -3.051 0.228 -2.673; S -3.223 1.491 -1.433; C -3.571 0.538 0.031; H -2.756 0.720 -3.608; H -4.023 -0.271 -2.805; H -2.287 -0.494 -2.351; H -2.963 -0.377 0.045; H -4.640 0.275 0.027; H -3.350 1.169 0.902"}}, {"species": "Zr(OMe)4(SMe2)⁻", "spin": "doublet", "⟨S²⟩_in_ωB97M-V": 0.75, "starts_relaxed": {"by the learned potential": 39, "by DFT": 5}, "in_ωB97X-D3(BJ)": {"parts": [{"part": "Zr", "count": 1, "Hirshfeld_charge_e": 0.68, "Hirshfeld_spin": 0.04}, {"part": "OMe", "count": 1, "distances_Å": {"Zr–O": 1.979}, "Hirshfeld_charge_e": -0.32, "Hirshfeld_spin": 0.0}, {"part": "OMe", "count": 1, "distances_Å": {"Zr–O": 1.991}, "Hirshfeld_charge_e": -0.33, "Hirshfeld_spin": 0.02}, {"part": "OMe", "count": 1, "distances_Å": {"Zr–O": 2.013}, "Hirshfeld_charge_e": -0.33, "Hirshfeld_spin": 0.02}, {"part": "OMe", "count": 1, "distances_Å": {"Zr–O": 2.016}, "Hirshfeld_charge_e": -0.35, "Hirshfeld_spin": 0.01}, {"part": "SMe2", "count": 1, "distances_Å": {"Zr–S": 2.625}, "Hirshfeld_charge_e": -0.35, "Hirshfeld_spin": 0.91}], "angles_degrees": {"O–Zr–O": [89, 94, 103, 106, 108, 144], "O–Zr–S": [81, 85, 94, 162]}, "zero_point_energy_eV": 6.421, "atoms_Å": "Zr 0.000 0.000 0.000; C 1.521 1.528 -2.281; O 1.178 0.403 -1.538; H 1.780 1.245 -3.322; H 0.689 2.258 -2.322; H 2.402 2.046 -1.850; C -0.225 2.564 1.966; O 0.273 1.418 1.371; H -0.663 3.258 1.222; H -1.023 2.330 2.703; H 0.576 3.105 2.511; C -2.575 -1.815 -0.737; O -1.247 -1.449 -0.630; H -2.822 -2.144 -1.769; H -3.257 -0.977 -0.484; H -2.821 -2.663 -0.062; C 0.895 -2.747 1.299; O 1.032 -1.399 1.022; H 0.675 -2.925 2.375; H 1.826 -3.306 1.065; H 0.073 -3.206 0.709; C -1.859 -0.638 2.388; S -1.891 1.659 -0.751; C -2.339 1.022 -2.392; H -2.013 -1.704 2.214; H -2.460 0.095 1.844; H -1.045 -0.306 3.036; H -2.252 1.824 -3.143; H -3.377 0.652 -2.410; H -1.677 0.196 -2.692"}}], "notes_on_the_results": {"doubts": ["In ωB97M-V, Zr(OMe)4(SMe2) at the anion's structure is a mixture of spins (⟨S²⟩ is 0.99, against 0.00 for a pure singlet), and no energy is corrected for that."]}, "run_times": ["ωB97X-D3(BJ) relaxations of a neutral species, with its vibrations, and its single points in four functionals and with spin–orbit coupling, and its ions at that structure, its Hartree–Fock orbitals and its dipole in small fields, in PySCF, 2 runs (25 to 30 atoms): 2,914 to 3,022 s each on 16 vCPUs (AMD EPYC).", "search over the ions' shapes, conformers and spins, with the learned potential OrbMol-v2, 5 runs (5 to 30 atoms): 34 to 288 s each on 4 vCPUs (AMD EPYC).", "ωB97X-D3(BJ) relaxations of a cation, with its vibrations, and its single points in four functionals and with spin–orbit coupling, in PySCF, 2 runs (25 to 30 atoms): 1,101 to 3,383 s each on 16 vCPUs (AMD EPYC).", "ωB97X-D3(BJ) relaxations of an anion, with its vibrations, and its single points in four functionals and with spin–orbit coupling, in PySCF, 4 runs (25 to 30 atoms): 2,078 to 4,979 s each on 16 vCPUs (AMD EPYC, Intel Xeon).", "search over shapes, conformers and spins, with the learned potential OrbMol-v2 (25 atoms): 117 s on 4 vCPUs (AMD EPYC).", "ωB97X-D3(BJ) relaxations of an anion, with a single point in ωB97M-V, in PySCF (25 atoms): 147 s on 8 vCPUs (AMD EPYC).", "ωB97X-D3(BJ) relaxations of an anion, with its vibrations, and its single points in four functionals and with spin–orbit coupling, in PySCF, 2 runs (21 to 25 atoms): 1,727 to 2,733 s each on 8 vCPUs (AMD EPYC).", "ωB97X-D3(BJ) relaxations of a neutral species, with its vibrations, and its single points in four functionals and with spin–orbit coupling, and its ions at that structure, its Hartree–Fock orbitals and its dipole in small fields, in PySCF, 2 runs (5 to 9 atoms): 64 to 157 s each on 4 vCPUs (AMD EPYC).", "ωB97X-D3(BJ) relaxations of a cation, with its vibrations, and its single points in four functionals and with spin–orbit coupling, in PySCF, 2 runs (5 to 9 atoms): 71 to 149 s each on 4 vCPUs (AMD EPYC).", "ωB97X-D3(BJ) relaxations of an anion, with its vibrations, and its single points in four functionals and with spin–orbit coupling, in PySCF (5 atoms): 70 s on 4 vCPUs (AMD EPYC).", "ωB97X-D3(BJ) relaxations of a neutral species, with its vibrations, and its single points in four functionals and with spin–orbit coupling, and its ions at that structure, its Hartree–Fock orbitals and its dipole in small fields, in PySCF (21 atoms): 1,840 s on 8 vCPUs (AMD EPYC).", "ωB97X-D3(BJ) relaxations of a cation, with its vibrations, and its single points in four functionals and with spin–orbit coupling, in PySCF (21 atoms): 2,028 s on 8 vCPUs (AMD EPYC).", "ωB97X-D3(BJ) relaxations of an anion, in PySCF (9 atoms): 109 s on 4 vCPUs (AMD EPYC).", "a repeat of two charges' ωB97M-V single points, for the orbital between them, in PySCF (30 atoms): 510 s on 16 vCPUs (Intel Xeon)."]}